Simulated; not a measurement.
{"formula": "TiPt3Al", "space_group": "C2/c", "property": "Bader charges", "method": {"name": "r²SCAN, with Bader's analysis of the density", "program": "our DFT code", "known_error": "In our tests on over 100 crystals, our DFT code's and VASP's mean charges of an element differed by 0.01 e in the median, and by about 0.3 e at most, in perchlorates, where our DFT code's match a calculation with all the electrons."}, "notes": ["Sites are numbered by element in the order of the structure's list, and are given only where an element's atoms differ by 0.05 e or more.", "A Bader charge is not an oxidation state: in a salt it's usually smaller, and in an alloy it also counts how the atoms share the space.", "Our own script averages the atoms' charges, and gives any maximum of the density on a bond between two like atoms of a non-metal or metalloid to those atoms.", "Electrons between the atoms, as in an electride, count as an atom's unless the density has a maximum there.", "The values leave out spin–orbit coupling."], "structure": {"cell": {"a": 4.6, "b": 14.582, "c": 4.595, "beta": 103.55}, "sites": [["Ti", "4e", 0, 0.1449, 0.25], ["Pt", "4e", 0, 0.56, 0.25], ["Pt", "4e", 0, 0.7505, 0.25], ["Pt", "4e", 0, 0.943, 0.25], ["Al", "4e", 0, 0.3573, 0.25]], "relaxed_in": "r²SCAN", "starting_structure": "a calculated one from the Alexandria database"}, "values": {"mean_charges_e": {"Ti": 1.62, "Pt": -1.22, "Al": 2.03}, "charges_of_unlike_sites_e": {"Pt1": -1.11, "Pt2": -1.44, "Pt3": -1.1}, "mean_basin_volumes_Å3": {"Ti": 8.8, "Pt": 20.1, "Al": 5.7}}, "ground_state": {"method": "r²SCAN", "program": "our DFT code", "energy_above_hull_meV_per_atom": 38, "magnetic_order": "none"}, "run_times": {"this_property": ["Our DFT code, r²SCAN single point with Bader charges (10 atoms, 675 k-points): 17 s on 16 vCPUs (AMD EPYC)."]}}